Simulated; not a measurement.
{"formula": "BaSr2As2", "space_group": "P-3m1", "property": "point defect", "of": {"defect": "interstitial H"}, "method": {"name": "r²SCAN+rVV10 supercell at one k-point, searched from several starting structures in PBEsol, corrected for its size, and set against HSE06's band edges", "program": "VASP 6.6.1, with our DFT code for the band edges and the permittivity, and pydefect 0.10.1 for the correction", "known_error": "Hydrogen's levels were 0.07 eV from measured ones on average in eight semiconductors; formation energies were 0.5 eV off for Schottky and Frenkel pairs, nearly all in halides, and a like calculation of neutral oxygen vacancies was 0.8 eV off."}, "notes": ["Charges from +1 to −1 were calculated, in a supercell of 50 atoms whose images lie 11.9 Å apart. There, at one mean-value k-point, away from Γ, VASP relaxed ten defect structures with PBEsol, and then, with r²SCAN+rVV10, the best at each charge that the defect held. A relaxation stops, often at its first step in the second functional, once it is predicted to gain under 4 meV more in the first or 8 meV in the second, and that gain is counted. One that runs out of steps may have up to 50 meV left. The size correction (after Kumagai and Oba) uses a static permittivity of 13.6 to 15.8 by axis.", "H₂ is taken as no richer than at 1000 K and 1 bar, and all else is at 0 K.", "Only its likeliest places were calculated, so a lower one may have been missed. Only the nearest neighbours are listed, so longer bonds may be left out.", "The remaining notes are on the crystal's structure and ground state.", "The gap in r²SCAN+rVV10 is typically 20 to 30% too narrow, by our tests."], "values": {"host_band_gap_eV": 2.02, "stable_charges": [1, -1], "transition_levels": [{"charges": "+1/-1", "above_valence_band_eV": 1.01, "below_conduction_band_eV": 1.01}], "formation_energy_with_fermi_level_at_valence_band_top_eV": {"+1": 0.21, "-1": 2.23}, "formation_energy_with_fermi_level_in_mid_gap_eV": 1.22, "growth_for_these_energies": {"favours_the_defect": "most", "chemical_potentials_from_elements_at_0_K_eV": {"H": -0.79}, "in_equilibrium_with": ["solid Ba₃As₂ (structure by analogy)", "solid Sr₃As₂ (structure by analogy)", "solid Ba₅As₄ (structure by analogy)", "solid Sr₅As₃H from the Materials Project"]}}, "structure": {"cell": {"a": 5.116, "c": 7.905}, "sites": [["Ba", "1a", 0, 0, 0], ["Sr", "2d", "1/3", "2/3", 0.3496], ["As", "2d", "1/3", "2/3", 0.7591]], "relaxed_in": "r²SCAN+rVV10", "starting_structure": "a calculated one from the Alexandria database"}, "ground_state": {"method": "r²SCAN+rVV10", "program": "our DFT code", "energy_above_hull_meV_per_atom": 2, "magnetic_order": "none"}, "notes_on_the_results": {"notes": ["Aligned by the mean electrostatic potential, HSE06's valence-band top lies 0.21 eV below r²SCAN+rVV10's, and its conduction-band bottom 0.15 eV above r²SCAN+rVV10's, whose gap is 1.67 eV with the supercell's settings. Unless it is said below, a deep level stays put while those edges move, so its depth changes by that edge's shift.", "The level (+1/−1) takes more than one electron at once (negative U), and there the charge 0 lies 0.35 eV higher with its hole self-trapped (and its self-interaction taken out).", "At a charge of +1, it has 1 As at 1.56 Å. At a charge of −1, it has 6 Sr at 2.96 to 3.05 Å.", "These energies put the crystal 2 meV per atom above its competing phases of other formulas, which is within the functional's error, so it is taken as level with them, which narrows the chemical potentials' range or fixes them. From H₂ gas at 1000 K and 1 bar, whatever else that would form, H⁺ costs 0.13 eV with the Fermi level at the valence-band top.", "The following capture's numbers are only for information, and aren't settled, since one of its two states is never stable. At a charge of 0 the defect can capture an electron from the conduction-band bottom, which frees 1.36 eV. The atoms then move, by 4.7 amu^½ Å in mass-weighted distance, and give 0.82 eV to phonons, so the emission peaks at 0.54 eV. Of that relaxation, 0.15 eV is the correction for the cell's size, mostly for the ions' polarisation beyond it. The motion and its forces are only those within the cell. By the forces that set off that motion, the phonons' mean energy is 54 meV, and so the Huang–Rhys factor is 15. That makes the band 0.50 eV wide at half its height in the cold, and 0.56 eV at 300 K. The two states' parabolas cross 0.09 eV up, which is the classical barrier to capture without light. Any error in HSE06's gap passes into these energies. This capture is at the level (0/−1), 0.66 eV above the valence-band top and 1.36 eV below the conduction-band bottom. That isn't among the levels above, since the state at a charge of 0 misses being stable by 0.35 eV where it comes nearest. In that state the hole traps itself. 43% of its orbital is on one As, with 14% on one H nearby. The As's 4 bonds to Sr, of 3.03 to 3.29 Å, lengthen by between 0.03 and 0.06 Å, and its 3 bonds to Ba, of 3.43 to 3.52 Å, change by between −0.02 and +0.03 Å. Farther out, one H at 3.67 Å moves most, by 1.38 Å inwards.", "With the Fermi level at the valence-band top, the formation energy is 1.57 eV at a charge of 0. By these runs that charge is never stable."]}, "run_times": {"this_property": ["Our DFT code, r²SCAN single point, 2 runs (5 atoms): 7 s (75 k-points) and 9 s (288 k-points) on 4 vCPUs (AMD EPYC).", "Our DFT code, r²SCAN single point with band energies, 4 runs (5 atoms, 75 k-points): from 8 s (bands at 21 k-points) to 12 s (bands at 61 k-points) on 4 vCPUs (AMD EPYC), summing to 38 s.", "Our DFT code, HSE06 single point with band energies (5 atoms, 75 k-points, bands at 3 k-points): 32 s on 16 vCPUs (AMD EPYC).", "Our DFT code, r²SCAN single point with band energies (5 atoms, 144 k-points, bands at 4 k-points): 6 s on 4 vCPUs (AMD EPYC).", "Our DFT code, r²SCAN DFPT Γ-point phonons, permittivity and Born charges with their ground state (5 atoms, 108 k-points, further k-points of its own for the field's response): 24 s on 16 vCPUs (AMD EPYC).", "pydefect, finite-size charge corrections, 20 runs: 2 to 5 s each on 4 vCPUs (Intel Xeon), summing to 50 s.", "Its runs, timed or not, include those on the perfect crystal, and any on an element, but not those behind its hull of competing phases."]}}